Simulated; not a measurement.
{"formula": "C15H9F5N2O3", "space_group": "P-1", "property": "electric field gradients and quadrupole couplings", "method": {"name": "r²SCAN+rVV10", "program": "dft", "known_error": "In our tests on 74 crystals, 83 quadrupole couplings of various elements lay typically 10% from the measured ones, and within 25% four times in five, though small ones can be far off."}, "notes": ["The gradients are for atoms at rest. Vzz is the tensor's principal value of largest size. A coupling is the size of eQVzz/h, for the isotope's tabulated quadrupole moment Q (Stone, IAEA, INDC(NDS)-0833, 2021). A site's number counts its element's sites in the structure's order.", "Our tests had no ²H, and no ¹⁴N in a molecule. Where water or a CH₃, NH₃ or NH₄ group turns, a measured coupling is an average, and can be far smaller.", "The remaining notes are on the crystal's structure and ground state.", "In a crystal of molecules, the gap in r²SCAN+rVV10 was typically 35 to 45% narrower than by G₀W₀ in our tests."], "caution": "Some of these results are doubtful; see the notes after them.", "structure": {"cell": {"a": 4.634, "b": 12.943, "c": 12.829, "alpha": 63.2, "beta": 85.23, "gamma": 84.36}, "sites": [["C", "2i", 0.0293, -0.0049, 0.2385], ["C", "2i", 0.023, 0.4138, 0.6834], ["C", "2i", 0.057, 0.2665, 0.6174], ["C", "2i", 0.0746, 0.2068, 0.1135], ["C", "2i", 0.1467, 0.7921, 0.2924], ["C", "2i", 0.1441, 0.1075, 0.2156], ["C", "2i", 0.1458, 0.3701, 0.6079], ["C", "2i", 0.1683, 0.223, 0.5305], ["C", "2i", 0.1906, 0.6407, 0.232], ["C", "2i", 0.192, 0.3114, 0.0832], ["C", "2i", 0.2765, 0.7462, 0.2181], ["C", "2i", 0.3284, 0.1192, 0.2893], ["C", "2i", 0.3837, 0.3192, 0.1566], ["C", "2i", 0.4498, 0.2227, 0.2608], ["C", "2i", 0.4942, 0.8114, 0.1235], ["H", "2i", -0.013, 0.2094, 0.4897], ["H", "2i", 0.2814, 0.6024, 0.1758], ["H", "2i", 0.304, 0.2857, 0.4627], ["H", "2i", 0.3069, 0.4171, 0.5414], ["H", "2i", 0.2967, 0.1405, 0.5706], ["H", "2i", 0.3232, 0.1684, 0.8419], ["H", "2i", 0.3956, 0.8937, 0.0594], ["H", "2i", 0.4393, 0.9188, 0.2629], ["H", "2i", 0.4223, 0.2395, 0.9219], ["O", "2i", -0.0052, 0.5651, 0.7331], ["O", "2i", 0.2254, 0.0092, 0.7785], ["O", "2i", 0.3302, 0.5634, 0.6058], ["N", "2i", 0.1225, 0.5216, 0.6735], ["N", "2i", 0.2246, 0.9023, 0.2742], ["F", "2i", 0.0977, 0.7976, 0.9625], ["F", "2i", 0.1285, 0.4026, 0.9824], ["F", "2i", 0.3935, 0.0297, 0.3914], ["F", "2i", 0.3668, 0.7708, 0.6685], ["F", "2i", 0.5048, 0.4175, 0.1269]], "relaxed_in": "r²SCAN+rVV10", "starting_structure": "a measured one from the Crystallography Open Database"}, "values": {"sites": {"C1": {"Vzz_1e21_V_per_m2": 2.96, "asymmetry": 0.33}, "C2": {"Vzz_1e21_V_per_m2": -3.07, "asymmetry": 0.67}, "C3": {"Vzz_1e21_V_per_m2": 2.9, "asymmetry": 0.17}, "C4": {"Vzz_1e21_V_per_m2": 3.93, "asymmetry": 0.7}, "C5": {"Vzz_1e21_V_per_m2": -2.76, "asymmetry": 0.17}, "C6": {"Vzz_1e21_V_per_m2": 0.47, "asymmetry": 0.84}, "C7": {"Vzz_1e21_V_per_m2": 2.95, "asymmetry": 0.21}, "C8": {"Vzz_1e21_V_per_m2": 1.15, "asymmetry": 0.42}, "C9": {"Vzz_1e21_V_per_m2": 2.79, "asymmetry": 0.15}, "C10": {"Vzz_1e21_V_per_m2": 4.15, "asymmetry": 0.39}, "C11": {"Vzz_1e21_V_per_m2": 2.73, "asymmetry": 0.21}, "C12": {"Vzz_1e21_V_per_m2": 3.82, "asymmetry": 0.75}, "C13": {"Vzz_1e21_V_per_m2": 3.71, "asymmetry": 0.74}, "C14": {"Vzz_1e21_V_per_m2": 4.09, "asymmetry": 0.41}, "C15": {"Vzz_1e21_V_per_m2": 0.94, "asymmetry": 0.4}, "H1": {"Vzz_1e21_V_per_m2": 2.77, "asymmetry": 0.04, "isotope": "2H", "quadrupole_coupling_size_MHz": 0.191, "highest_NQR_line_MHz": 0.145}, "H2": {"Vzz_1e21_V_per_m2": 2.86, "asymmetry": 0.05, "isotope": "2H", "quadrupole_coupling_size_MHz": 0.198, "highest_NQR_line_MHz": 0.151}, "H3": {"Vzz_1e21_V_per_m2": 2.76, "asymmetry": 0.05, "isotope": "2H", "quadrupole_coupling_size_MHz": 0.191, "highest_NQR_line_MHz": 0.146}, "H4": {"Vzz_1e21_V_per_m2": 2.8, "asymmetry": 0.05, "isotope": "2H", "quadrupole_coupling_size_MHz": 0.194, "highest_NQR_line_MHz": 0.148}, "H5": {"Vzz_1e21_V_per_m2": 2.79, "asymmetry": 0.03, "isotope": "2H", "quadrupole_coupling_size_MHz": 0.193, "highest_NQR_line_MHz": 0.146}, "H6": {"Vzz_1e21_V_per_m2": 2.74, "asymmetry": 0.04, "isotope": "2H", "quadrupole_coupling_size_MHz": 0.19, "highest_NQR_line_MHz": 0.144}, "H7": {"Vzz_1e21_V_per_m2": 2.77, "asymmetry": 0.03, "isotope": "2H", "quadrupole_coupling_size_MHz": 0.191, "highest_NQR_line_MHz": 0.145}, "H8": {"Vzz_1e21_V_per_m2": 2.97, "asymmetry": 0.21, "isotope": "2H", "quadrupole_coupling_size_MHz": 0.205, "highest_NQR_line_MHz": 0.165}, "H9": {"Vzz_1e21_V_per_m2": 2.88, "asymmetry": 0.05, "isotope": "2H", "quadrupole_coupling_size_MHz": 0.199, "highest_NQR_line_MHz": 0.152}, "O1": {"Vzz_1e21_V_per_m2": -22.6, "asymmetry": 0.63, "isotope": "17O", "quadrupole_coupling_size_MHz": 14.0, "highest_NQR_line_MHz": 3.93}, "O2": {"Vzz_1e21_V_per_m2": -14.9, "asymmetry": 0.31, "isotope": "17O", "quadrupole_coupling_size_MHz": 9.23, "highest_NQR_line_MHz": 2.72}, "O3": {"Vzz_1e21_V_per_m2": -22.2, "asymmetry": 0.68, "isotope": "17O", "quadrupole_coupling_size_MHz": 13.8, "highest_NQR_line_MHz": 3.84}, "N1": {"Vzz_1e21_V_per_m2": -2.41, "asymmetry": 0.08, "Vzz_axis": "at 61° to its shortest bond (to O)", "isotope": "14N", "quadrupole_coupling_size_MHz": 1.19, "highest_NQR_line_MHz": 0.917}, "N2": {"Vzz_1e21_V_per_m2": -7.23, "asymmetry": 0.4, "Vzz_axis": "at 83° to the line to its nearest atom, an H", "isotope": "14N", "quadrupole_coupling_size_MHz": 3.57, "highest_NQR_line_MHz": 3.04}, "F1": {"Vzz_1e21_V_per_m2": 28.6, "asymmetry": 0.18}, "F2": {"Vzz_1e21_V_per_m2": 29.2, "asymmetry": 0.13}, "F3": {"Vzz_1e21_V_per_m2": 28.6, "asymmetry": 0.16}, "F4": {"Vzz_1e21_V_per_m2": 29.3, "asymmetry": 0.14}, "F5": {"Vzz_1e21_V_per_m2": 29.0, "asymmetry": 0.18}}}, "ground_state": {"method": "r²SCAN+rVV10", "program": "dft", "energy_above_hull_meV_per_atom": 400, "magnetic_order": "none"}, "notes_on_the_results": {"notes": ["By Löwdin's projections, N1's p orbital along the axis of Vzz holds 1.13 electrons, and the two across it 1.06 each on average; N2's p orbital along the axis of Vzz holds 1.59 electrons, and the two across it 1.24 each on average. These counts move charge from anions to cations, so they compare only between sites with like neighbours, and to about 0.03 electron. In our tests such counts followed large changes of a gradient, but not always those of about 10%.", "Where the asymmetry is near 1, Vzz's sign and axis say little.", "The remaining notes are on the crystal's structure and ground state.", "Its volume ends 7% smaller than in the measured structure from which it began. The calculation leaves out thermal and zero-point expansion."]}, "run_times": {"this_property": ["r²SCAN+rVV10 single point with electric field gradients (68 atoms, 72 k-points): 57 s on 16 vCPUs (Intel Xeon).", "r²SCAN+rVV10 single point (68 atoms, 72 k-points): 85 s on 16 vCPUs (Intel Xeon).", "Together these used 38 vCPU-minutes."]}}